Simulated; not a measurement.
{"formula": "CaY5Pd6", "space_group": "Immm", "property": "orbital make-up of the electronic states", "method": {"name": "r²SCAN, with Löwdin's projections of the states", "program": "our DFT code", "known_error": "In our tests on 61 crystals, our DFT code and VASP agreed within 0.05 eV on a centre and 1 point on a share nine times in ten, but another choice of orbitals often changes a share by 10 to 60% of itself, and typically moves a centre by 0.1 eV, or by 0.3 for an early metal's d and 0.7 for a metal's p."}, "notes": ["Our DFT code projects the states on free atoms' orbitals, made orthogonal by Löwdin's method, and our own script averages over energy, so counts and shares are approximate.", "A shell's centre is the mean energy of the middle 80% of its filled states, over all its element's atoms, and its marks are the means around their 10% and 90% points. Its count includes its share of the bonds, so a formally empty shell has one too.", "Energies are from the Fermi level, and states are counted down to −12 eV, or −17 for Y 4d. A shell may have gaps between its marks, so its centre is a mean and needn't be a level. Weight in a distant band can pull a mark far out, and the centre too.", "Densities of states are of both spins, and are converged to about 5%, except beside narrow peaks and in dips. Those at the Fermi level are averaged over about 0.1 eV, so beside a steep edge they take in its tail.", "The rest of the states lies in shells that aren't named, such as most elements' outer s, or in no orbital, as between the atoms. Most metals' empty p shells aren't projected on, so their neighbours' counts and shares take in part of that weight.", "The empty d shell of Ca is projected on for the shares, and not for the counts.", "The d shells of Ca and Y are wide enough to take in part of the neighbours' states, so their weight in the filled states and at the Fermi level can be too high."], "structure": {"cell": {"a": 4.954, "b": 6.998, "c": 14.857}, "sites": [["Ca", "2a", 0, 0, 0], ["Y", "2d", 0.5, 0, 0.5], ["Y", "4i", 0, 0, 0.3316], ["Y", "4j", 0.5, 0, 0.1619], ["Pd", "4h", 0, 0.2321, 0.5], ["Pd", "8l", 0, 0.2596, 0.1728]], "relaxed_in": "r²SCAN", "starting_structure": "a calculated one from the Alexandria database"}, "values": {"filled_shells": {"Y 4d": {"electrons_per_atom": 2.0, "centre_eV": -2.42, "lower_mark_eV": -4.2, "upper_mark_eV": -0.3}, "Pd 4d": {"electrons_per_atom": 9.3, "centre_eV": -3.35, "lower_mark_eV": -4.1, "upper_mark_eV": -2.4}}, "states_at_the_fermi_level_per_eV_per_atom": 0.51, "mean_states_per_eV_per_atom_in_ranges_from_the_fermi_level": {"−1.5 to 0 eV": 0.45, "−0.3 to 0 eV": 0.52, "0 to 0.3 eV": 0.57, "0 to 1.5 eV": 0.8}, "shares_at_the_fermi_level_percent": {"Y 4d": 54, "Pd 4d": 14, "Ca 3d": 5, "the rest": 28}, "states_at_the_fermi_level_per_eV_per_atom_of_its_element": {"Ca 3d": 0.29, "Y 4d": 0.67, "Pd 4d": 0.14}}, "ground_state": {"method": "r²SCAN", "program": "our DFT code", "energy_above_hull_meV_per_atom": 20, "magnetic_order": "none"}, "notes_on_the_results": {"notes": ["Within 1.5 eV of the Fermi level the density of states, per eV and atom and averaged over about 0.1 eV, is highest (1.30) at +1.45 eV. Within 1.5 eV of the Fermi level it is lowest (0.32) at −0.75 eV."]}, "run_times": {"this_property": ["Our DFT code, r²SCAN single point with density of states, 2 runs (12 atoms, 8×8×8 k-mesh, 14×14×14 k-mesh for the density of states): 64 to 72 s each on 16 vCPUs (AMD EPYC).", "Of these, the runs added for the analysis of the shells (methods run: r²SCAN) used 19 vCPU-minutes.", "Of these, the runs added for the analysis of the Fermi level (methods run: r²SCAN) used 17 vCPU-minutes.", "A calculation may also rest on runs that weren't added for it."]}}